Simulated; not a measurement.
{"formula": "Cu4Zn", "space_group": "I4/m", "property": "Bader charges", "method": {"name": "r²SCAN, with Bader's analysis of the density", "program": "our DFT code", "known_error": "In our tests on over 100 crystals, our DFT code's and VASP's mean charges of an element differed by 0.01 e in the median, and by about 0.3 e at most, in perchlorates, where our DFT code's match a calculation with all the electrons."}, "notes": ["A Bader charge is not an oxidation state: in a salt it's usually smaller, and in an alloy it also counts how the atoms share the space.", "Our own script averages the atoms' charges, and gives any maximum of the density on a bond between two like atoms of a non-metal or metalloid to those atoms.", "Electrons between the atoms, as in an electride, count as an atom's unless the density has a maximum there."], "values": {"mean_charges_e": {"Cu": -0.06, "Zn": 0.24}, "mean_basin_volumes_Å3": {"Cu": 11.9, "Zn": 11.6}}, "structure": {"cell": {"a": 5.696, "c": 3.642}, "sites": [["Cu", "8h", 0.1983, 0.4005, 0], ["Zn", "2a", 0, 0, 0]], "relaxed_in": "r²SCAN", "starting_structure": "a calculated one from the Alexandria database"}, "ground_state": {"method": "r²SCAN", "program": "our DFT code", "energy_above_hull_meV_per_atom": 3, "magnetic_order": "none"}, "run_times": {"this_property": ["Our DFT code, r²SCAN single point with Bader charges (5 atoms, 1,440 k-points): 23 s on 4 vCPUs (AMD EPYC)."]}}